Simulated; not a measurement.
{"formula": "Al3O4F", "space_group": "Cc", "property": "electric field gradients and quadrupole couplings", "method": {"name": "r²SCAN", "program": "dft", "known_error": "In our tests on 74 crystals, 83 quadrupole couplings of various elements lay typically 10% from the measured ones, and within 25% four times in five, though small ones can be far off."}, "notes": ["The gradients are for atoms at rest. Vzz is the tensor's principal value of largest size. A coupling is the size of eQVzz/h, for the isotope's tabulated quadrupole moment Q (Stone, IAEA, INDC(NDS)-0833, 2021). A site's number counts its element's sites in the structure's order.", "The remaining notes are on the crystal's structure and ground state.", "The gap in r²SCAN is typically 20 to 30% too narrow, by our tests."], "values": {"sites": {"Al1": {"Vzz_1e21_V_per_m2": 1.52, "asymmetry": 0.47, "Vzz_axis": "at 14° to its shortest bond (to O)", "isotope": "27Al", "quadrupole_coupling_size_MHz": 5.4, "highest_NQR_line_MHz": 1.56}, "Al2": {"Vzz_1e21_V_per_m2": 2.94, "asymmetry": 0.17, "Vzz_axis": "along its bonds to F and O", "isotope": "27Al", "quadrupole_coupling_size_MHz": 10.4, "highest_NQR_line_MHz": 3.1}, "Al3": {"Vzz_1e21_V_per_m2": 2.46, "asymmetry": 0.34, "Vzz_axis": "towards a neighbouring F", "isotope": "27Al", "quadrupole_coupling_size_MHz": 8.71, "highest_NQR_line_MHz": 2.56}, "O1": {"Vzz_1e21_V_per_m2": -3.72, "asymmetry": 0.46, "isotope": "17O", "quadrupole_coupling_size_MHz": 2.3, "highest_NQR_line_MHz": 0.665}, "O2": {"Vzz_1e21_V_per_m2": -5.97, "asymmetry": 0.45, "isotope": "17O", "quadrupole_coupling_size_MHz": 3.7, "highest_NQR_line_MHz": 1.07}, "O3": {"Vzz_1e21_V_per_m2": -3.82, "asymmetry": 0.75, "isotope": "17O", "quadrupole_coupling_size_MHz": 2.36, "highest_NQR_line_MHz": 0.651}, "O4": {"Vzz_1e21_V_per_m2": -3.43, "asymmetry": 0.21, "isotope": "17O", "quadrupole_coupling_size_MHz": 2.13, "highest_NQR_line_MHz": 0.632}, "F": {"Vzz_1e21_V_per_m2": -9.1, "asymmetry": 0.75}}}, "structure": {"cell": {"a": 9.597, "b": 4.775, "c": 6.665, "beta": 110.49}, "sites": [["Al", "4a", 0, 0.006, 0], ["Al", "4a", 0.1029, 0.489, 0.2036], ["Al", "4a", 0.3559, 0.0183, 0.2694], ["O", "4a", 0.0619, 0.3396, 0.4364], ["O", "4a", 0.1775, 0.1646, 0.1465], ["O", "4a", 0.3996, 0.1667, 0.5461], ["O", "4a", 0.4828, 0.3096, 0.2388], ["F", "4a", 0.287, 0.3383, 0.8327]], "relaxed_in": "r²SCAN", "starting_structure": "a calculated one from the Alexandria database"}, "ground_state": {"method": "r²SCAN", "program": "dft", "energy_above_hull_meV_per_atom": 74, "magnetic_order": "none"}, "notes_on_the_results": {"notes": ["By Löwdin's projections, Al1's p orbital along the axis of Vzz holds 0.37 electrons, and the two across it 0.42 each on average; Al2's p orbital along the axis of Vzz holds 0.36 electrons, and the two across it 0.41 each on average; Al3's p orbital along the axis of Vzz holds 0.37 electrons, and the two across it 0.41 each on average. These counts move charge from anions to cations, so they compare only between sites with like neighbours, and to about 0.03 electron. In our tests an imbalance of under 0.2 electron followed the gradient poorly."]}, "run_times": {"this_property": ["r²SCAN single point with electric field gradients (16 atoms, 288 k-points): 5 s on 16 vCPUs (AMD EPYC).", "r²SCAN single point (16 atoms, 288 k-points): 9 s on 16 vCPUs (AMD EPYC).", "Together these used 3.7 vCPU-minutes."]}}